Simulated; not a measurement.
{"formula": "Cs3PaS8", "space_group": "I-42m", "property": "band gap", "method": {"name": "HSE06, without phonons or spin–orbit coupling, but for the values that name the coupling", "program": "dft", "known_error": "In our three tests on gaps that end in an empty f level, HSE06 without spin–orbit coupling lay 0 to 1.1 eV above the measured optical gap."}, "notes": ["The change that spin–orbit coupling makes to the gap is from HSE06 made self-consistent with it.", "Coordinates of k are in the reciprocal axes of the conventional cell.", "The remaining notes are on the crystal's structure and ground state.", "Few compounds of Pa have been made, so a missing competing phase is likelier than usual."], "values": {"band_gap_eV": 2.75, "gap_type": "indirect", "valence_top_at": "zone-boundary point k = (0.5, 0.5, 0)", "conduction_bottom_at": "Γ", "least_direct_gap_eV": 2.82, "least_direct_gap_at": "zone-boundary point k = (0.5, 0.5, 0)", "band_gap_with_spin_orbit_eV": 2.61, "least_direct_gap_with_spin_orbit_eV": 2.64}, "structure": {"cell": {"a": 8.846, "c": 9.708}, "sites": [["Cs", "2a", 0, 0, 0], ["Cs", "4d", 0, 0.5, 0.25], ["Pa", "2b", 0, 0, 0.5], ["S", "8i", 0.1393, 0.1393, 0.2899], ["S", "8i", 0.2171, 0.2171, 0.4802]], "relaxed_in": "r²SCAN+rVV10", "starting_structure": "a guess, made by putting other elements into another crystal's structure, and relaxing or resizing it with learned potentials"}, "ground_state": {"method": "r²SCAN+rVV10", "program": "dft", "energy_above_hull_meV_per_atom": 0, "band_gap_eV": 1.85, "band_gap_with_spin_orbit_eV": 1.66, "magnetic_order": "none"}, "run_times": {"this_property": ["HSE06 single point with band energies, 2 runs (12 atoms): 37 s (16 k-points, bands at 1 k-point) and 73 s (3×3×3 k-mesh, bands at 5 k-points) on 16 vCPUs (AMD EPYC).", "HSE06+SOC single point with band energies (12 atoms, 16 k-points, bands at 1 k-point): 3.7 min on 16 vCPUs (AMD EPYC).", "Together these used 89 vCPU-minutes."]}}